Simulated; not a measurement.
{"formula": "BaSeS3", "space_group": "Pnma", "property": "band gap under pressure", "method": {"name": "r²SCAN+rVV10, from cells of slightly less and more volume with the shape and atoms relaxed, at 0 K", "program": "dft", "known_error": "In our tests of r²SCAN on nine mostly stiff crystals without moments, the gap's dE/d ln V was on average 1.0 eV from the measured one and its dE/dP 7 meV per GPa, though a soft crystal's error per GPa can be many times that."}, "notes": ["The remaining notes are on the crystal's structure and ground state.", "The gap in r²SCAN+rVV10 is typically 20 to 30% too narrow, by our tests."], "caution": "Some of these results are doubtful; see the notes after them.", "values": {"gap_slope_with_pressure_meV_per_GPa": -62.3, "gap_slope_with_log_volume_eV": 1.88, "least_direct_gap_slope_with_log_volume_eV": null, "hydrostatic_bulk_modulus_GPa": 30.1}, "structure": {"cell": {"a": 7.197, "b": 6.701, "c": 10.93}, "sites": [["Ba", "4c", 0.2473, 0.25, 0.0846], ["Se", "4c", 0.0056, 0.25, 0.7453], ["S", "4c", 0.142, 0.25, 0.5646], ["S", "8d", 0.1323, 0.5084, 0.8382]], "relaxed_in": "r²SCAN+rVV10", "starting_structure": "a calculated one from the Alexandria database"}, "ground_state": {"method": "r²SCAN+rVV10", "program": "dft", "energy_above_hull_meV_per_atom": 35, "band_gap_eV": 1.64, "magnetic_order": "none"}, "notes_on_the_results": {"notes": ["With 2% less and more volume (steps of 0.02 in ln V), and the shape and atoms relaxed, the pressure changes by +0.63 and −0.57 GPa, which is a bulk modulus of 30.1 GPa. Each 1% of volume changes a by 0.64%, b by 0.23% and c by 0.13%.", "The r²SCAN+rVV10 gap changes by −37 meV when squeezed and by +38 meV when stretched, so dE/d ln V is 1.88 eV and dE/dP is −62.3 meV per GPa.", "The least direct gap changes by −53 meV when squeezed and by +40 meV when stretched. Those make no single slope. The squeezed side alone gives a dE/d ln V of 2.64 eV and the stretched side 2.00, and neither counts as a result."]}, "run_times": {"this_property": ["r²SCAN+rVV10 relaxation in a fixed cell, 6 runs (20 atoms, 72 k-points): from 17 s (3 steps) to 27 s (5 steps) on 16 vCPUs (AMD EPYC), summing to 2.2 min.", "r²SCAN+rVV10 single point with band energies, 3 runs (20 atoms, 24 k-points, bands at 35 k-points): 11 to 15 s each on 16 vCPUs, summing to 40 s.", "Together these used 46 vCPU-minutes."]}}